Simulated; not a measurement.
{"formula": "GaSnAsO6", "space_group": "P-31c", "property": "Bader charges", "method": {"name": "r²SCAN, with Bader's analysis of the density", "program": "our DFT code", "known_error": "In our tests on over 100 crystals, our DFT code's and VASP's mean charges of an element differed by 0.01 e in the median, and by about 0.3 e at most, in perchlorates, where our DFT code's match a calculation with all the electrons."}, "notes": ["A Bader charge is not an oxidation state: in a salt it's usually smaller, and in an alloy it also counts how the atoms share the space.", "Our own script averages the atoms' charges, and gives any maximum of the density on a bond between two like atoms of a non-metal or metalloid to those atoms.", "The values leave out spin–orbit coupling.", "The remaining notes are on the crystal's structure and ground state.", "The gap of an oxide of Zn, Cd, In or tetravalent Sn in r²SCAN is often half the real one."], "values": {"mean_charges_e": {"Ga": 2.04, "Sn": 2.65, "As": 2.92, "O": -1.27}, "mean_basin_volumes_Å3": {"Ga": 6.6, "Sn": 10.1, "As": 5.7, "O": 11.5}}, "structure": {"cell": {"a": 4.902, "c": 8.804}, "sites": [["Ga", "2c", "1/3", "2/3", 0.25], ["Sn", "2b", 0, 0, 0], ["As", "2d", "2/3", "1/3", 0.25], ["O", "12i", 0.0189, 0.3615, 0.6336]], "relaxed_in": "r²SCAN", "starting_structure": "a calculated one from the Alexandria database"}, "ground_state": {"method": "r²SCAN", "program": "our DFT code", "energy_above_hull_meV_per_atom": 31, "magnetic_order": "none"}, "run_times": {"this_property": ["Our DFT code, r²SCAN single point with Bader charges (18 atoms, 320 k-points): 21 s on 4 vCPUs (AMD EPYC)."]}}